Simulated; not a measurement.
{"formula": "RuGe", "space_group": "P2_13", "property": "relaxed structure and ground state", "method": {"name": "B3LYP", "program": "dft", "in_general": "The crystal is relaxed with density functional theory in a plane-wave PAW code, using B3LYP, a hybrid functional that was fitted to molecules, with a fifth of exact exchange, with spin. DFT starts from a learned potential's guess (PET-MAD or PET-OMat) where that lies near the starting structure, and from the starting structure too where the guess goes far. A few collinear magnetic orders are tried wherever a moment survives, and the relaxation keeps the starting symmetry unless such an order lowers it. All this is at 0 K, for perfectly ordered crystals, without zero-point energy, spin–orbit coupling, a Hubbard U or long-range dispersion forces. Here r²SCAN relaxes each crystal first and searches its magnetic orders. B3LYP then relaxes it again on a coarser k-mesh, and its energy is corrected to the usual mesh by the change that r²SCAN shows between the two. In HSE06, where we tested it, that leaves an error of about 2 meV per atom in an insulator, and up to 20 in a metal. Where both functionals give a crystal no moments and a gap of over 0.15 eV, and r²SCAN shows that the coarser mesh displaces its structure, that is corrected in the same way."}, "structure": {"cell": {"a": 4.922}, "sites": [["Ru", "4a", 0.3781, 0.3781, 0.3781], ["Ge", "4a", 0.6662, 0.6662, 0.6662]], "relaxed_in": "B3LYP", "starting_structure": "a calculated one from the Materials Project", "before_relaxation": {"space_group": "P2_13", "cell": {"a": 4.857}, "sites": [["Ru", "4a", 0.3725, 0.3725, 0.3725], ["Ge", "4a", 0.664, 0.664, 0.664]]}}, "values": {"volume_Å3_per_atom": 14.91, "density_g_per_cm3": 9.67, "formation_energy_eV_per_atom": -0.278, "band_gap_eV": 0.96, "least_direct_gap_eV": 1.02, "magnetic_order": "none"}, "notes_on_the_results": {"notes": ["Relaxed RuGe: space group P2_13, 8 atoms in the primitive cell, 14.91 Å³ per atom, 9.67 g/cm³", "Neighbours: Ru has 7 Ge (1 at 2.46, 3 at 2.48 and 3 at 2.88 Å) and 6 Ru at 3.01 Å. Ge has 7 Ru (1 at 2.46, 3 at 2.48 and 3 at 2.88 Å). The shortest Ge–Ge distance is 3.07 Å.", "Formation energy: −0.278 eV per atom, from hcp Ru (space group P6_3/mmc) and Ge (space group Fd-3m).", "Magnetism: no moments. No lower state with moments came from a search in r²SCAN, or from a start with high spins in B3LYP.", "r²SCAN had relaxed the crystal to 14.30 Å³ per atom.", "Band gap (B3LYP): 0.96 eV, indirect, from a point near k = (0.25, 0, 0) to a point near k = (0.34, 0.14, 0). At their nearest, the two edges' k-points lie 0.21 Å⁻¹ apart. The least direct gap is 1.02 eV, at a point near k = (0.3, 0, 0.01). On this structure r²SCAN's gap is 0.14 eV, and its least direct gap is 0.21 eV. Here k is in the reciprocal axes of the conventional cell."]}, "run_times": {"this_calculation": ["r²SCAN single point, 6 runs (8 atoms): from 3 s (5×5×5 k-mesh, spin-polarised, light settings) to 12 s (432 k-points) on 4 vCPUs, summing to 39 s.", "r²SCAN relaxation (8 atoms, 250 k-points, 5 steps): 16 s on 4 vCPUs (Intel Xeon Platinum 8259CL).", "B3LYP single point, 3 runs (8 atoms): from 20 s (5×5×5 k-mesh) to 37 s (5×5×5 k-mesh, spin-polarised) on 16 vCPUs, summing to 91 s.", "B3LYP single point (8 atoms, 5×5×5 k-mesh, spin-polarised): 46 s on 16 vCPUs (AMD EPYC).", "B3LYP relaxation (8 atoms, 5×5×5 k-mesh, 5 steps): 1.8 min on 16 vCPUs (Intel Xeon).", "r²SCAN single point with band energies, 3 runs (8 atoms, 250 k-points): from 6 s (bands at 25 k-points) to 9 s (bands at 71 k-points) on 4 vCPUs (AMD EPYC), summing to 23 s.", "B3LYP single point with band energies (8 atoms, 128 k-points, bands at 4 k-points): 36 s on 16 vCPUs (AMD EPYC).", "Together these used 80 vCPU-minutes."]}}